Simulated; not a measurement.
{"formula": "CsBaSb", "space_group": "P6_3/mmc", "property": "refractive index and optical absorption", "method": {"name": "r²SCAN+rVV10 by independent particles, moved to HSE06's gap, without excitons, local fields, phonons or spin–orbit coupling", "program": "dft", "known_error": "In our tests on 54 crystals with direct gaps over 1.2 eV, it missed the refractive index measured below the gap by 3% on average, while Abbe numbers were about a quarter too high, and absorption near the edge was often only half the measured."}, "notes": ["If p, d or f levels of Sb form a band edge, spin–orbit coupling mixes them, which can shrink the spread between polarisations.", "The onsets share the error of HSE06's gap. In our tests on 150 semiconductors to which it gave 1 to 4 eV, HSE06 missed the measured gap by 0.3 eV on average, and was up to about 1 eV too narrow in ionic ones.", "The remaining notes are on the crystal's structure and ground state.", "Without spin–orbit coupling, a narrow gap in r²SCAN+rVV10 of a compound of Sb, Te, Hg or Tl can be too wide as well as too narrow."], "caution": "Some of these results are doubtful; see the notes after them.", "values": {"refractive_index_at_long_wavelengths": 2.89, "electronic_permittivity": 8.37, "refractive_index_at_589_nm": 3.75, "refractive_index_at_589_nm_by_polarisation": {"across c": 3.76, "along c": 3.72}, "birefringence_at_long_wavelengths": 0.054, "birefringence_at_589_nm": 0.039, "abbe_number": null, "onset_of_direct_absorption_at_1_per_μm_eV": 1.3, "onset_above_band_gap_eV": 0.29, "onset_of_direct_absorption_at_10_per_μm_eV": 2.01, "direct_absorption_at_589_nm_per_μm": 13, "efficiency_of_an_ideal_solar_cell_0.5_μm_thick_by_direct_absorption_percent": 23.8}, "structure": {"cell": {"a": 6.172, "c": 7.514}, "sites": [["Cs", "2a", 0, 0, 0], ["Ba", "2c", "1/3", "2/3", 0.25], ["Sb", "2d", "1/3", "2/3", 0.75]], "relaxed_in": "r²SCAN+rVV10", "starting_structure": "a calculated one from the Alexandria database"}, "ground_state": {"method": "r²SCAN+rVV10", "program": "dft", "energy_above_hull_meV_per_atom": 0, "magnetic_order": "none"}, "notes_on_the_results": {"notes": ["Every transition is moved up by 0.23 eV, which makes the least direct gap 1.21 eV, as in HSE06. The band gap in HSE06 is 1.01 eV, and without phonons nothing is absorbed between the two.", "The transition across r²SCAN+rVV10's least direct gap, at Γ, is allowed: its Kane energy 2|p|²/m is 2.54 eV, as a mean over polarisations (3.8 across c and 0.00 along c). That is summed over the 2 transitions within about 0.03 eV of the lowest.", "Some polarisation reaches 1 per μm at 1.25 eV, and at 1.38 eV all of them do, a spread of 0.14 eV. By axis, it is first reached at 1.25 eV across c and 1.38 eV along c.", "Up to 8 eV, the mean ε₂, smoothed by 0.1 eV, has peaks of 11 at 3.2 eV and 11 at 4.3 eV.", "Light of 589 nm lies above the direct gap, so the index there is the real part of a complex one, which we haven't tested and which can change fast with the wavelength. The mean index doesn't rise from 656 nm to 486, where it is 3.52 and 3.33, so it has no Abbe number.", "Sunlight (AM1.5G) offers 47.8 mA/cm² above the band gap of 1.01 eV, of which a film 500 nm thick on a mirror, with no reflection at its front, absorbs 36.4 by direct transitions. With only the radiative loss of a perfect absorber with that gap, a film's efficiency would be 23.8%.", "Spin–orbit coupling, which is left out, narrows the least direct gap by 0.06 eV, and may move the onsets by as much."]}, "run_times": {"this_property": ["HSE06 single point with band energies (6 atoms, 100 k-points, bands at 2 k-points): 12 s on 16 vCPUs (AMD EPYC).", "r²SCAN+rVV10 single point with independent-particle optics (6 atoms, 180 k-points, 86 bands, k·p interpolation between the k-points): 51 s on 4 vCPUs (Intel Xeon).", "r²SCAN+rVV10 single point with independent-particle optics (6 atoms, 180 k-points, 1 k-point for the optics, 22 empty bands): 23 s on 4 vCPUs (Intel Xeon).", "Together these used 8.1 vCPU-minutes."]}}